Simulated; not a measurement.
{"formula": "Pd12Bi3Sb", "space_group": "P4/mmm", "property": "plasma frequency and Fermi velocity", "method": {"name": "r²SCAN", "program": "The DFT code and BoltzTraP2 26.3.1", "known_error": "In our tests on 28 metals, its plasma frequencies missed the measured ones by 13% in the median and were mostly too high, most of all in the magnets Fe and FeSn, at 1.7 and 2.6 times the measured."}, "notes": ["BoltzTraP2 interpolated the bands from 1309 irreducible k-points. The sums over the Fermi surface are at 300 K, without spin–orbit coupling. The plasma frequency is Drude's, unscreened. All electrons are taken to have one mean free path λ, which isn't calculated. Correlations that make electrons heavier are left out."], "structure": {"cell": {"a": 4.084, "c": 16.333}, "sites": [["Pd", "1a", 0, 0, 0], ["Pd", "1b", 0, 0, 0.5], ["Pd", "2g", 0, 0, 0.2535], ["Pd", "4i", 0, 0.5, 0.1263], ["Pd", "4i", 0, 0.5, 0.3811], ["Bi", "1c", 0.5, 0.5, 0], ["Bi", "2h", 0.5, 0.5, 0.2528], ["Sb", "1d", 0.5, 0.5, 0.5]], "relaxed_in": "r²SCAN", "starting_structure": "a calculated one from the Alexandria database"}, "values": {"plasma_frequency_eV": 4.04, "rms_fermi_velocity_1e5_m_per_s": 3.3, "resistivity_times_mean_free_path_1e-16_ohm_m2": 11.9, "lowest_plasma_frequency_eV": 3.77, "highest_plasma_frequency_eV": 4.17, "resistivity_times_mean_free_path_along_best_axis_1e-16_ohm_m2": 11.1, "resistivity_times_mean_free_path_along_worst_axis_1e-16_ohm_m2": 14.0}, "ground_state": {"method": "r²SCAN", "program": "dft", "energy_above_hull_meV_per_atom": 42, "magnetic_order": "none"}, "notes_on_the_results": {"notes": ["The plasma frequency is 4.17 eV in the ab plane and 3.77 along c, with a root mean square of 4.04. On their own k-mesh, these sums have 0.98 states per eV and atom at the Fermi level.", "The resistivity times λ is 11.1 × 10⁻¹⁶ Ω m² in the ab plane and 14.0 along c, with a harmonic mean of 11.9."]}, "run_times": {"this_property": ["r²SCAN single point with band energies, 11 runs (16 atoms, 196 k-points): from 14 s (bands at 40 k-points) to 68 s (bands at 320 k-points) on 16 vCPUs, summing to 7.2 min.", "BoltzTraP2, band interpolation and Boltzmann transport, 5 runs (16 atoms, 10 bands): from 6 s (40 irreducible k-points) to 17 s (1,309 irreducible k-points) on 4 vCPUs (Intel Xeon), summing to 49 s.", "Together these used 2.0 vCPU-hours."]}}